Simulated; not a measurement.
{"step": "Co(tmeda)* → Co* + tmeda*", "abbreviations": {"tmeda": "tetramethylethylenediamine, C6H16N2"}, "face": "CoSi(100)", "about": "Part of a network of reactions for the thermal atomic layer deposition of CoSi on itself. The slab was cut from the crystal at rev-vdW-DF2's lattice (a = 4.419 Å), and is 7.5 Å thick, with its lowest 50% of atoms held and Co and Si outermost. In rev-vdW-DF2 it had the lowest surface energy, by only 1 to 3%, of 29 endings of 6 low-index faces that aren't polar, each in its smallest cell, at chemical potentials midway between those of the film's equilibria with its two neighbouring solids. In rev-vdW-DF2's tests of this slab with Cl, CO and an adatom, a finer k-mesh than the energies' moved an energy of adsorption by up to 0.008 eV (0.5%), a wider cell (where the site was the same) by 0.005 eV (0.3%), and more held layers by 0.01 eV (0.7%), where the percentages are of those energies' mean size. The clean slab has no moment in rev-vdW-DF2, but r²SCAN+rVV10 has a magnetic state that is 20 meV an atom lower, which isn't used.", "method": "Plane-wave PAW DFT in our DFT code. rev-vdW-DF2 made the structures and vibrations, from starts that learned potentials proposed, and r²SCAN+rVV10, optB88-vdW and RPBE are single points on those structures. optB88-vdW is close kin to rev-vdW-DF2, so their agreement shows little, and RPBE has no dispersion, so it binds large fragments too weakly. A star marks what is adsorbed. Each fragment is alone in its cell on a clean face, where a film that grows is crowded and rough. Energies are electronic, with no zero-point energy unless they say so. The slab is Co48Si48, with its lowest 48 atoms held, in a cell of 1.17 nm² by 25 Å, with a dipole correction. Its k-mesh is 2×2 shifted for structures and 3×3 for energies, which are extrapolated from a Gaussian smearing of 0.2 eV. Each energy had a search for lower electronic states. rev-vdW-DF2's also tested for a magnet, and the other methods have spin only where it found one. Wavenumbers are with the slab held still, so by the reduced mass the stretch of a bond to one of its atoms is too low, by up to about half where that atom is much the lighter. Reactants and products are each at their lowest found, and apart, from runs that aren't among those timed here. Atoms count as bonded within 1.22 times the sum of their covalent radii plus 0.1 Å, and hollows of different stacking aren't told apart.", "search": "The learned potential PET-MAD began 32 scans, and refined the lowest, which it also tried at 24 other places. Another learned potential climbed from 32 copies of the lowest tops. DFT tried 2 of the lowest paths, and a lower one may exist. Moves between sites and conformers are taken to be faster than the step. One calculator jumped between all these structures, which is the likely cause of any warning on its trajectory's energy.", "known_errors": ["Against 15 barriers of small molecules on Ru, Rh, Ir and NiAl, derived from measurements (three are those of functionals that match molecular beams, one of them RPBE), the mean absolute error was 0.41 eV (46% of the mean size) in rev-vdW-DF2, 0.50 (55%) in r²SCAN+rVV10, 0.35 (39%) in optB88-vdW and 0.16 (18%) in RPBE. On average rev-vdW-DF2 put the 7 from the gas 0.56 eV (77%) too low, the 5 splittings on the surface 0.29 eV (31%) too low and the 3 recombinations 0.28 eV (22%) too high. In rev-vdW-DF2, 29 differences between them of over 0.2 eV (0.87 on average) were 58% off, and 86% had the right sign. So rev-vdW-DF2 missed our pass mark (0.2 eV and 25%, with differences under 50% off and 85% right in sign). RPBE met it. Trends between faces are barely tested. No measured case had a halogen, a precursor or a large ligand, or was on Mo or a silicide.", "In all 26 whole reactions that were checked against tabulated enthalpies (of metal halides, carbonyls and RuO₄), all four methods put the way from the gaseous precursor to the film too far uphill, by a mean 1.6 to 1.9 eV a molecule (47% to 57% of the mean size). Their spread doesn't show this error, and how it's shared among the steps is unknown.", "A random 162 steps were searched again on PET-MAD alone, about three times as hard and from another seed. In rev-vdW-DF2 its top was over 0.1 eV lower (about 14% of a typical barrier) in 24, and that much higher in 11. Only 10 of the lower ones were converged saddles that lead to the products, and those were at most 0.5 eV lower.", "As a test of the program alone, VASP made r²SCAN+rVV10 single points on the same structures for 1099 steps of smaller fragments without spin. Its barriers differed from our DFT code's by a mean 0.004 eV (0.6% of their mean size), and by at most 0.03."], "outcome": "The top is a saddle that was converged on DFT's forces, with a negative curvature along its mode. DFT relaxations from its two sides gave the structures before and after it. Those could stop at 0.05 eV/Å, so either may be a shelf and no true minimum. It's the highest point of a path of several stages, not all of which DFT followed.", "top_above_the_reactants_eV": {"rev-vdW-DF2": 1.31, "optB88-vdW": 1.28, "RPBE": 1.31}, "reaction_energy_eV": {"rev-vdW-DF2": 0.33, "r²SCAN+rVV10": 0.51, "optB88-vdW": 0.31, "RPBE": 0.44, "range": "0.20 eV, 50% of their mean size (0.20 eV without RPBE)", "signs": "agree"}, "rates": {"about": "By transition-state theory, at kT/h over the highest in free energy of the top and the two sides, with no tunnelling, diffusion or count of equivalent paths. Where two fragments meet, a constant is per site, and is to be multiplied by both coverages. The adsorbate's atoms vibrate harmonically on a rigid slab, with imaginary modes and those under 50 cm⁻¹ raised to that, which understates the entropy of what is loosely bound.", "°C": [200, 300, 400], "forward": {"rev-vdW-DF2_zero_point_change_to_the_top_eV": -0.03, "rev-vdW-DF2_prefactor_over_the_top_at_300_°C_per_s": "1.9e+12", "log10_rate_constant_per_s": {"rev-vdW-DF2": [-1.4, 1.0, 2.7], "r²SCAN+rVV10": [-4.3, -1.4, 0.6], "optB88-vdW": [-1.1, 1.3, 2.9], "RPBE": [-1.4, 1.0, 2.7], "range": [3.2, 2.7, 2.3], "range_without_RPBE": [3.2, 2.7, 2.3]}}, "backward": {"rev-vdW-DF2_zero_point_change_to_the_top_eV": -0.06, "rev-vdW-DF2_prefactor_over_the_top_at_300_°C_per_s": "6.4e+12", "log10_rate_constant_per_s": {"rev-vdW-DF2": [3.0, 4.7, 5.9], "r²SCAN+rVV10": [2.0, 3.9, 5.2], "optB88-vdW": [3.1, 4.8, 6.0], "RPBE": [4.1, 5.7, 6.8], "range": [2.1, 1.8, 1.6], "range_without_RPBE": [1.1, 0.9, 0.8]}}}, "in_rev-vdW-DF2": {"apart": {"Co(tmeda)*": "Co to 2 Co and 2 Si", "Co*": "Co to 3 Co and 2 Si", "tmeda*": "N to 1 Co (×2)"}, "along_the_path": {"before": {"eV_against_the_top_on_the_structures_mesh": -1.14, "parting_Co1–N6_Å": 2.05, "bonded": "Co to 2 Co and 3 Si; N to 1 Co"}, "top": {"eV_against_the_top_on_the_structures_mesh": 0.0, "parting_Co1–N6_Å": 2.96, "bonded": "Co to 2 Co and 3 Si; N to 1 Co"}, "after": {"eV_against_the_top_on_the_structures_mesh": -0.74, "parting_Co1–N6_Å": 4.3, "bonded": "Co to 3 Co and 2 Si; N to 1 Co (×2)"}}, "at_the_top": {"bonds_to_the_slab_Å": {"Co1–Co(s)": [2.17, 2.62], "Co1–Si(s)": [2.35, 2.53, 2.71], "N17–Co(s)": [2.21]}, "own_bonds_Å": {"C2–N6": 1.48, "N6–C7": 1.48, "N6–C11": 1.5, "C11–C14": 1.53, "C14–N17": 1.49, "N17–C18": 1.48, "N17–C22": 1.49}, "bader_charge_e": 0.12, "bader_charges_e": {"Co1": 0.06, "C2": 0.3, "N6": -0.91, "C7": 0.29, "C11": 0.28, "C14": 0.29, "N17": -0.91, "C18": 0.29, "C22": 0.28}, "work_function_eV": {"clean": 4.79, "with_it": 3.19}, "d_band_centre_of_the_bonded_atoms_when_clean_eV": -1.15, "moment_of_the_cell_μB": 2.05, "largest_move_of_a_slab_atom_Å": 0.27, "wavenumbers_cm-1": "45i 66 77 88 110 126 147 169 193 206 227 231 271 284 296 310 338 344 357 425 445 458 484 512 765 802 850 949 955 996 1006 1020 1048 1077 1086 1107 1127 1147 1161 1205 1212 1255 1280 1326 1358 1383 1386 1396 1400 1411 1415 1418 1425 1428 1431 1442 1443 1444 1448 2686 2827 2863 2867 2877 2878 2884 2889 2945 2975 2993 2996 3024 3027 3031 3034", "structure_Å": "Co1 0.00 0.00 1.07; C2 -1.79 -0.16 3.34; H3 -2.36 -1.08 3.16; H4 -0.74 -0.38 3.05; H5 -1.80 0.07 4.42; N6 -2.39 0.93 2.55; C7 -3.79 1.06 2.99; H8 -4.35 0.15 2.73; H9 -3.83 1.21 4.09; H10 -4.26 1.92 2.51; C11 -1.73 2.26 2.80; H12 -2.05 2.91 1.98; H13 -2.15 2.67 3.74; C14 -0.20 2.25 2.93; H15 0.08 2.17 4.00; H16 0.27 1.37 2.42; N17 0.51 3.43 2.35; C18 -0.04 4.69 2.90; H19 0.04 4.69 4.00; H20 0.52 5.53 2.48; H21 -1.09 4.81 2.61; C22 1.92 3.35 2.81; H23 2.50 4.17 2.37; H24 2.38 2.40 2.48; H25 1.97 3.41 3.91; Co(s) 0.09 -0.35 -1.07; Si(s) -0.95 1.88 -0.63; Si(s) -1.45 -1.80 0.05; Si(s) 1.67 1.29 0.05; Co(s) -2.44 0.35 0.20; Co(s) 0.58 3.41 0.14"}}, "doubts": ["Some of these results are doubtful; see the notes after them."], "notes_on_the_results": {"doubts": ["Co* has a moment, but r²SCAN+rVV10 would make the whole slab a magnet. So that method ran without spin, and its energy includes rev-vdW-DF2's change with spin, of -0.08 eV.", "The top has a moment, but r²SCAN+rVV10 would make the whole slab a magnet. So that method ran without spin, and its energy includes rev-vdW-DF2's change with spin, of -0.15 eV."]}, "run_times": ["a search for a fragment's poses with the learned potential PET-MAD (121 atoms): 1,159 s on 16 vCPUs (AMD EPYC).", "a search for a step's saddles with the learned potential PET-MAD (121 atoms): 3,794 s on 16 vCPUs (AMD EPYC).", "rev-vdW-DF2 search for a saddle and its ends in our DFT code, with the learned potential PET-MAD choosing the steps (121 atoms): 2,510 s on 16 vCPUs (AMD EPYC).", "rev-vdW-DF2 relaxation of a slab in our DFT code (96 atoms): 26 s on 16 vCPUs (AMD EPYC).", "rev-vdW-DF2 single point on a slab in our DFT code, with a search for lower electronic states, 3 runs (96 to 121 atoms): 18 to 381 s each on 16 vCPUs (AMD EPYC).", "r²SCAN+rVV10 single point on a slab in our DFT code, with a search for lower electronic states, 2 runs (96 to 121 atoms): 173 to 291 s each on 16 vCPUs (AMD EPYC).", "optB88-vdW single point on a slab in our DFT code, with a search for lower electronic states (96 atoms): 42 s on 16 vCPUs (AMD EPYC).", "RPBE single point on a slab in our DFT code, with a search for lower electronic states (96 atoms): 36 s on 16 vCPUs (AMD EPYC).", "searches for saddles and their ends with a learned potential, and not DFT (121 atoms): 10 s on one shared H100.", "rev-vdW-DF2 single point on a slab in our DFT code, with a search for lower electronic states (121 atoms): 667 s on 32 vCPUs (Intel Xeon).", "optB88-vdW single point on a slab in our DFT code, with a search for lower electronic states (121 atoms): 525 s on 32 vCPUs (AMD EPYC).", "RPBE single point on a slab in our DFT code, with a search for lower electronic states (121 atoms): 558 s on 32 vCPUs (AMD EPYC).", "rev-vdW-DF2 force constants of an adsorbate by finite differences in our DFT code, 5 runs (121 atoms): 740 to 1,346 s each on 16 vCPUs (AMD EPYC)."]}